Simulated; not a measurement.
{"formula": "Hf2Ti4Ge3N3", "space_group": "C2/c", "property": "electric field gradients and quadrupole couplings", "method": {"name": "r²SCAN", "program": "dft", "known_error": "In our tests on 74 crystals, 83 quadrupole couplings of various elements lay typically 10% from the measured ones, and within 25% four times in five, though small ones can be far off."}, "notes": ["The gradients are for atoms at rest. Vzz is the tensor's principal value of largest size. A coupling is the size of eQVzz/h, for the isotope's tabulated quadrupole moment Q (Stone, IAEA, INDC(NDS)-0833, 2021). A site's number counts its element's sites in the structure's order.", "Spin–orbit coupling is left out, which can move the gradients at and beside Hf. In our tests it moved some heavy elements' by next to nothing, and Bi's in Bi₂Se₃ by over half."], "caution": "Some of these results are doubtful; see the notes after them.", "structure": {"cell": {"a": 9.315, "b": 5.381, "c": 13.315, "beta": 103.47}, "sites": [["Hf", "8f", 0.05, 0.0835, 0.8999], ["Ti", "8f", 0.1123, 0.4177, 0.0865], ["Ti", "8f", 0.2207, 0.4164, 0.4133], ["Ge", "4e", 0, 0.5372, 0.25], ["Ge", "8f", 0.1883, 0.1052, 0.2499], ["N", "4c", 0.25, 0.25, 0], ["N", "8f", 0.083, 0.2488, 0.5]], "relaxed_in": "r²SCAN", "starting_structure": "a calculated one from the Open Quantum Materials Database"}, "values": {"sites": {"Hf": {"Vzz_1e21_V_per_m2": 1.07, "asymmetry": 0.97, "isotope": "177Hf", "quadrupole_coupling_size_MHz": 86.9, "highest_NQR_line_MHz": 16.8}, "Ti1": {"Vzz_1e21_V_per_m2": 0.49, "asymmetry": 0.4, "isotope": "49Ti", "quadrupole_coupling_size_MHz": 2.94, "highest_NQR_line_MHz": 0.621}, "Ti2": {"Vzz_1e21_V_per_m2": 0.46, "asymmetry": 0.47, "isotope": "49Ti", "quadrupole_coupling_size_MHz": 2.75, "highest_NQR_line_MHz": 0.577}, "Ge1": {"Vzz_1e21_V_per_m2": -17.4, "asymmetry": 0.14, "isotope": "73Ge", "quadrupole_coupling_size_MHz": 82.4, "highest_NQR_line_MHz": 13.7}, "Ge2": {"Vzz_1e21_V_per_m2": -17.3, "asymmetry": 0.16, "isotope": "73Ge", "quadrupole_coupling_size_MHz": 82.0, "highest_NQR_line_MHz": 13.6}, "N1": {"Vzz_1e21_V_per_m2": 0.19, "asymmetry": 0.38, "Vzz_axis": "towards a neighbouring Hf", "isotope": "14N", "quadrupole_coupling_size_MHz": 0.094, "highest_NQR_line_MHz": 0.079}, "N2": {"Vzz_1e21_V_per_m2": 0.08, "asymmetry": 0.48, "Vzz_axis": "at 49° to its shortest bond (to Ti)", "isotope": "14N", "quadrupole_coupling_size_MHz": 0.04, "highest_NQR_line_MHz": 0.035}}}, "ground_state": {"method": "r²SCAN", "program": "dft", "energy_above_hull_meV_per_atom": 75, "magnetic_order": "none"}, "notes_on_the_results": {"notes": ["At N1, a coarser mesh of k-points changes the gradient by 10%.", "At N2, a coarser mesh of k-points changes the gradient by 22%.", "By Löwdin's projections, N1's p orbital along the axis of Vzz holds 1.41 electrons, and the two across it 1.40 each on average; N2's p orbital along the axis of Vzz holds 1.41 electrons, and the two across it 1.40 each on average. These counts move charge from anions to cations, so they compare only between sites with like neighbours, and to about 0.03 electron. In our tests an imbalance of under 0.2 electron followed the gradient poorly.", "At Hf, Ti1, Ti2, Ge1 and Ge2, a coarser mesh of k-points may change the gradient by up to a quarter, or by 0.04 × 10²¹ V/m² where it is small.", "Where the asymmetry is near 1, Vzz's sign and axis say little."]}, "run_times": {"this_property": ["r²SCAN single point with electric field gradients, 2 runs (24 atoms): 62 s (300 k-points) and 84 s (576 k-points) on 16 vCPUs (Intel Xeon).", "r²SCAN single point (24 atoms, 300 k-points): 68 s on 16 vCPUs (Intel Xeon).", "Together these used 57 vCPU-minutes."]}}